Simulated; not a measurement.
{"formula": "SnNb3S6", "space_group": "P6_3/mcm", "property": "Seebeck coefficient against doping and temperature", "of": {"carriers": "holes"}, "method": {"name": "Boltzmann equation at a constant relaxation time, on HSE06's bands with spin–orbit coupling, as our own script fitted them to its levels and r²SCAN's", "program": "The DFT code and BoltzTraP2 26.3.1", "known_error": "In our tests on five undoped semimetals at 300 K, it had the wrong sign in two, and missed the measured coefficients by 8 to 79 μV/K, while it gave another, Fe₂VAl, a false gap of about 1 eV. In later tests with the DFT code on ScAs and WSi₂, whose bands overlap by over 1 eV, it had the right signs, and missed their small coefficients by up to 7 μV/K. Our only test on a doped crystal whose bands overlap by over 0.1 eV in r²SCAN was Cu₃SbSe₄, which is really a semiconductor, and there it missed measured coefficients by up to 370 μV/K. Our checks add no k-points between the lines that a note describes, so a value can occasionally be off by several times what they show, above all where many bands cross near an edge, as in a supercell."}, "notes": ["Each mass is that of one parabolic band with as many holes and the same conductivity or Seebeck coefficient. Those are of the holes alone, and count the undoped crystal's own among them.", "While one sign of carrier conducts, the coefficient depends on how the relaxation time changes with energy, and not on its length. The second set of values has scattering in proportion to the density of states, which in doped crystals missed measurements by more, nearly always falling short, and sometimes had the wrong sign. Among undoped semimetals it had the measured sign in CoSi, NbP, NbAs, TaAs and ScAs, but on r²SCAN's bands not in Fe₂VAl.", "Doping only moves the Fermi level in the static crystal's bands, which is crude at 10²¹ per cm³. Phonon drag and polarons are left out, and whether the crystal can be so doped or so heated isn't calculated."], "caution": "Some of these results are doubtful; see the notes after them.", "values": {"net_doping_per_cm3": [1e+18, 1e+19, 1e+20, 1e+21], "seebeck_coefficient_microvolt_per_K": {"300 K": [10, 10, 10, 8], "600 K": [21, 21, 20, 17], "900 K": [32, 32, 31, 25]}, "seebeck_coefficient_with_scattering_by_density_of_states_microvolt_per_K": {"300 K": [0, 0, -1, -4], "600 K": [-1, -1, -2, -6], "900 K": [-2, -3, -3, -9]}, "seebeck_coefficient_by_axis_microvolt_per_K": {"a": {"300 K": [10, 10, 10, 8], "600 K": [20, 20, 20, 15], "900 K": [30, 30, 30, 23]}, "c": {"300 K": [20, 20, 22, 52], "600 K": [70, 71, 74, 98], "900 K": [122, 122, 124, 134]}}, "conductivity_over_relaxation_time_1e18_per_ohm_m_s": {"300 K": [120, 120, 130, 140], "600 K": [120, 120, 120, 140], "900 K": [120, 120, 120, 130]}, "conductivity_over_relaxation_time_by_axis_1e18_per_ohm_m_s": {"a": {"300 K": [180, 180, 190, 200], "600 K": [180, 180, 180, 200], "900 K": [180, 180, 180, 200]}, "c": {"300 K": [3.8, 3.8, 3.9, 5.4], "600 K": [4.3, 4.3, 4.5, 6.7], "900 K": [5.2, 5.2, 5.4, 8.0]}}, "undoped_seebeck_coefficient_microvolt_per_K": {"300 K": 10, "600 K": 21, "900 K": 32}, "undoped_seebeck_coefficient_with_scattering_by_density_of_states_microvolt_per_K": {"300 K": 0, "600 K": -1, "900 K": -2}, "undoped_seebeck_coefficient_by_axis_microvolt_per_K": {"a": {"300 K": 10, "600 K": 20, "900 K": 30}, "c": {"300 K": 20, "600 K": 70, "900 K": 122}}, "undoped_conductivity_over_relaxation_time_1e18_per_ohm_m_s": {"300 K": 120, "600 K": 120, "900 K": 120}, "undoped_conductivity_over_relaxation_time_by_axis_1e18_per_ohm_m_s": {"a": {"300 K": 180, "600 K": 180, "900 K": 180}, "c": {"300 K": 3.8, "600 K": 4.3, "900 K": 5.2}}, "undoped_carriers_of_each_sign_per_cm3": {"300 K": 3e+21, "600 K": 3e+21, "900 K": 3e+21}, "fermi_level_below_the_valence_band_top_eV": {"300 K": [0.97, 0.97, 0.98, 1.05], "600 K": [0.96, 0.96, 0.97, 1.05], "900 K": [0.95, 0.95, 0.96, 1.04]}, "conductivity_mass_in_electron_masses": {"300 K": [0.96, 0.96, 0.97, 1.1], "600 K": [0.97, 0.97, 0.98, 1.1], "900 K": [1.0, 1.0, 1.0, 1.1]}, "seebeck_mass_in_electron_masses": {"300 K": [0.87, 0.87, 0.86, 0.84], "600 K": [0.91, 0.91, 0.9, 0.85], "900 K": [0.93, 0.93, 0.92, 0.86]}, "highest_power_factor_over_relaxation_time_1e10_W_per_m_K2_s": {"300 K": 1.3, "600 K": 5.4, "900 K": 12}, "doping_at_that_power_factor_per_cm3": {"300 K": 1e+17, "600 K": 1e+17, "900 K": 1e+17}, "seebeck_coefficient_at_that_power_factor_microvolt_per_K": {"300 K": 10, "600 K": 21, "900 K": 32}, "overlap_of_these_bands_eV": 1.77}, "structure": {"cell": {"a": 5.827, "c": 14.479}, "sites": [["Sn", "2b", 0, 0, 0], ["Nb", "2a", 0, 0, 0.25], ["Nb", "4c", "1/3", "2/3", 0.25], ["S", "12k", 0.3347, 0, 0.1428]], "relaxed_in": "r²SCAN", "starting_structure": "a calculated one from the Materials Project"}, "ground_state": {"method": "r²SCAN", "program": "dft", "energy_above_hull_meV_per_atom": 0, "magnetic_order": "none"}, "notes_on_the_results": {"notes": ["The bands are r²SCAN's, corrected by a fit to HSE06's own levels at 48 k-points. Near the edges the fit misses a point that is left out of it by about 6 meV, on average.", "The bands have an overlap of 1.77 eV, against an overlap of 1.50 eV in r²SCAN with spin–orbit coupling. A narrow gap or an overlap can change much with the method, and these results with it. HSE06 was made self-consistent on a thin k-mesh, which can widen a narrow gap by about 0.05 eV.", "The sums count the calculated bands' states within 1.2 eV of the band edges, with BoltzTraP2's limit on the Fermi function's argument (fd._FD_XMAX) set to 60. For the second set, our script finds the mean squared velocity at each energy in bins of 0.005 meV, on up to eight randomly shifted k-meshes.", "BoltzTraP2 interpolated the bands from 1,022 k-points that symmetry leaves distinct, and misses further points in and around the overlap by about 1 meV. The crystal's lattice planes lie up to 14.5 Å apart, so each k-point near a band edge was put on a line of 12 across the zone, at right angles to those planes. As a check, the sums were repeated with lines of half as many, and with a Fourier series that is smoother from one line to the next, and on a coarser mesh of the interpolated bands, each time with other random shifts. That changes the given tables of Seebeck coefficients and conductivities by 4% or less, with a coefficient's size taken as at least 86 μV/K and at most 500.", "If the real crystal has a gap, even HSE06 may leave it too narrow or closed, since the structure was relaxed without one, which can move the bonds that set it.", "The undoped crystal's own electrons and holes change the coefficient by 10 μV/K or more up to 10²¹ per cm³ at 300 K, up to 10²¹ at 600 K and up to 10²¹ at 900 K, and the second set's often at heavier doping and lower temperature too. Those values hang on the overlap, and on giving electrons and holes the same relaxation time.", "The undoped values hang on the overlap, and the coefficient above all on the assumption that electrons and holes have the same relaxation time. At 600 and 900 K the two sets disagree even in its sign, so the bands alone don't settle it.", "The values without an axis are for grains of all orientations side by side. It can conduct under 5% as well along c as it does at best, so the coefficient there is of little use, and a few carriers of the other sign can set it.", "The highest power factor is sought among the dopings of 10¹⁷ to 10²¹ per cm³ that give the coefficient the carriers' own sign, and leave the Fermi level within 0.5 eV of the overlap. At 300, 600 and 900 K it is still rising at one of those limits. At 300, 600 and 900 K its coefficient is under 100 μV/K in size, so the carriers' own conduction of heat would leave a poor thermoelectric."]}, "run_times": {"this_property": ["r²SCAN+SOC single point with band energies, 10 runs (20 atoms, 147 k-points): from 19 s (bands at 6 k-points) to 82 s (bands at 81 k-points) on 16 vCPUs (AMD EPYC), summing to 9.5 min.", "Gaussian-process model of a hybrid's correction to the bands, 4 runs: 2 s each on 4 vCPUs (AMD EPYC), summing to 8 s.", "HSE06+SOC single point with band energies, 7 runs (20 atoms, 18 k-points, bands at 6 k-points, light settings): 2.2 to 2.8 min each on 32 vCPUs (AMD EPYC), summing to 18 min.", "r²SCAN+SOC single point with band energies, 8 runs (20 atoms, 147 k-points): from 51 s (bands at 72 k-points) to 11 min (bands at 73 k-points) on 16 vCPUs (Intel Xeon), summing to 28 min.", "BoltzTraP2, band interpolation and Boltzmann transport, 4 runs (20 atoms, 20 bands): from 36 s to 69 s (both of those: 1,022 irreducible k-points) on 4 vCPUs (AMD EPYC), summing to 3.8 min.", "Together these used 20 vCPU-hours."]}}